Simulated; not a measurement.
{"formula": "Cd2Ru(CN)6", "space_group": "P-31m", "property": "electric field gradients and quadrupole couplings", "method": {"name": "r²SCAN", "program": "dft", "known_error": "In our tests on 74 crystals, 83 quadrupole couplings of various elements lay typically 10% from the measured ones, and within 25% four times in five, though small ones can be far off."}, "notes": ["The gradients are for atoms at rest. Vzz is the tensor's principal value of largest size. A coupling is the size of eQVzz/h, for the isotope's tabulated quadrupole moment Q (Stone, IAEA, INDC(NDS)-0833, 2021).", "The remaining notes are on the crystal's structure and ground state.", "The gap in r²SCAN is typically 20 to 30% too narrow, by our tests."], "values": {"sites": {"Cd": {"Vzz_1e21_V_per_m2": 1.0, "asymmetry": 0.0}, "Ru": {"Vzz_1e21_V_per_m2": -2.51, "asymmetry": 0.0, "isotope": "101Ru", "quadrupole_coupling_size_MHz": 28.0, "highest_NQR_line_MHz": 8.39}, "C": {"Vzz_1e21_V_per_m2": -6.74, "asymmetry": 0.19}, "N": {"Vzz_1e21_V_per_m2": -5.08, "asymmetry": 0.17, "Vzz_axis": "towards a neighbouring C", "isotope": "14N", "quadrupole_coupling_size_MHz": 2.51, "highest_NQR_line_MHz": 1.99}}}, "structure": {"cell": {"a": 6.355, "c": 6.623}, "sites": [["Cd", "2c", "1/3", "2/3", 0], ["Ru", "1b", 0, 0, 0.5], ["C", "6k", 0.2494, 0, 0.3155], ["N", "6k", 0.3846, 0, 0.1949]], "relaxed_in": "r²SCAN", "starting_structure": "a calculated one from the Open Quantum Materials Database"}, "ground_state": {"method": "r²SCAN", "program": "dft", "energy_above_hull_meV_per_atom": 133, "magnetic_order": "none"}, "notes_on_the_results": {"notes": ["By Löwdin's projections, N's p orbital along the axis of Vzz holds 1.48 electrons, and the two across it 1.28 each on average. These counts move charge from anions to cations, so they compare only between sites with like neighbours, and to about 0.03 electron. In our tests an imbalance of under 0.2 electron followed the gradient poorly."]}, "run_times": {"this_property": ["r²SCAN single point with electric field gradients (15 atoms, 192 k-points): 13 s on 4 vCPUs (AMD EPYC).", "r²SCAN single point (15 atoms, 192 k-points): 18 s on 4 vCPUs (AMD EPYC).", "Together these used 2.1 vCPU-minutes."]}}